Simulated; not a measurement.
{"material": "amorphous SiO₂/largely crystalline HfO₂ with an oxide layer of 75% Ba and 25% Ta", "family": "dipole layers between amorphous silica and largely crystalline hafnia", "design": {"dopant": "Ta", "codopant": "Ba", "share": 75}, "added_cations_1e14_per_cm2": {"Ba": 5.44, "Ta": 1.81}, "method": "Learned potentials made this structure. NEP89 quenched the two films, and PET-MAD relaxed them, and then, with every mass set to 25 u, melted the middle of the stack at 5000 K, held it at 3200 K for 4.5 ps, cooled it to 1400 K in 9 ps and then to 100 K, and relaxed it. r²SCAN at 500 eV (PAW, Γ point, dipole correction) then relaxed it for up to 12 steps, towards 0.12 eV/Å. Atoms tagged 0 stayed where the potentials put them, and those tagged 2 moved as one body. The undoped stacks' and crystalline oxides' values were calculated beforehand in the DFT code, with the same PAW files. A threshold shift is the vacuum step of a blank, which is the same stack with a layer of HfO₂, less this stack's.", "check_against_measurements": "This method missed its check: for six elements, differences between mean shifts were 0.32 V off, where 0.25 was allowed and predicting no change gives 0.44. That supports a large change's direction, and not its size. The other quantities are unchecked. No measured shift was compared for Ba.", "limits": "There is no silicon channel, gate metal or fixed charge, and the layer was put at the interface by hand. The potentials have no explicit long-range electrostatics. PET-MAD's energies favour large dipoles more than r²SCAN's do, so it probably exaggerates differences between layers. The slab's free faces can set its gap. The melt's height is fixed by an assumed volume for each oxide, which the added thickness mostly repeats.", "note": "This is one small glass. Its step scatters from glass to glass by 0.6 to 1.2 V, depending on the layer, so only the mean of many is a prediction. A state's shares are as the DFT code divides it among the atoms, and another division would give other shares.", "zero_of_the_shifts": "The blank only adds HfO₂ to HfO₂, which should shift nothing, yet its vacuum step lies 0.26 ± 0.05 V from that of the stack with no layer, for an unknown cause. So the zero of these shifts is unsure by about that much, and those from the blank were mostly more negative than the measured ones.", "threshold_shift_of_all_cells_V": {"mean": -1.09, "standard_error": 0.079, "cells": 127, "mean_from_the_stack_with_no_layer": -0.825}, "r2SCAN": {"vacuum_step_hafnia_less_silica_eV": -0.206, "slab_gap_eV": 4.125, "highest_filled_state_shares": {"Si": 0.0, "O": 0.96, "Hf": 0.04, "Ta": 0.0, "Ba": 0.0}, "lowest_empty_state_shares": {"Si": 0.06, "O": 0.59, "Hf": 0.1, "Ta": 0.04, "Ba": 0.19}, "threshold_shift_V": -1.646, "largest_force_left_eV_per_angstrom": 0.105, "dopants": {"Ba": {"effective_coordination_number": 6.01, "oxygen_bond_angstrom": 2.744, "share_of_its_oxygens_on_Si": 0.42, "share_of_its_oxygens_on_Hf": 0.69}, "Ta": {"effective_coordination_number": 5.04, "oxygen_bond_angstrom": 1.945, "share_of_its_oxygens_on_Si": 0.18, "share_of_its_oxygens_on_Hf": 0.82}}, "Si_O_Si_bridges": 43, "oxygens_on_one_Si": 10, "O_O_bonds": 0}, "structure_from_the_learned_potentials": {"cell_angstrom": [10.5, 10.5, 30.0], "elements": "Si Si Si O O O O O Si O O O O O O O O O Si O Si O O O Si O O O O O Si O Si O O Si Si O Si Si Si O O O Si O O O Si O O Si O Si Si O O O O O O O O Si O O O Si Si O Si Si Hf O O Hf Hf O Hf O O O O O O Hf O Hf O Hf Hf O O Hf Hf O O O O Hf O O Hf O O O O Hf Hf Hf O Hf O O O O O Hf O O O O O Hf O Hf Hf O Hf O O O Hf O Hf O O O O O Hf O O O O Ta Ba O O O Ta Ba O O Ba O O Ba O Ba Ba O O", "tags": "1010001100100101101101001010101101011000111101100110110100011001010110001221222122211212222212121222111211211122111121211121212211112222212111211111111111111111111", "positions_angstrom": [[3.897, 9.71, 12.648], [5.356, 6.507, 6.015], [5.655, 1.39, 9.261], [4.18, 5.397, 5.854], [1.628, 4.806, 5.782], [1.114, 8.47, 7.949], [4.915, 2.031, 10.564], [3.033, 3.158, 11.968], [8.049, 5.33, 6.227], [6.78, 2.412, 8.68], [0.588, 0.591, 15.632], [6.089, 2.103, 6.163], [2.906, 4.525, 8.078], [2.322, 1.681, 9.841], [0.042, 10.028, 6.15], [8.858, 3.024, 11.592], [5.164, 4.482, 12.839], [6.75, 5.894, 5.422], [2.957, 5.59, 9.31], [5.345, 9.548, 11.987], [1.043, 8.726, 6.357], [5.502, 8.023, 9.908], [2.514, 9.02, 5.798], [9.442, 9.755, 8.483], [0.738, 1.853, 9.573], [4.476, 9.098, 7.701], [2.769, 8.68, 12.09], [7.927, 3.803, 6.735], [0.472, 9.828, 13.066], [8.487, 1.21, 6.932], [9.759, 4.103, 10.758], [10.405, 1.124, 10.77], [0.017, 8.71, 9.107], [10.473, 4.956, 11.952], [3.513, 2.834, 6.141], [9.666, 1.651, 12.112], [6.319, 9.187, 10.716], [0.571, 7.324, 5.696], [4.574, 1.642, 6.514], [4.758, 7.742, 8.535], [3.376, 1.878, 11.04], [0.064, 1.973, 13.428], [6.328, 0.005, 9.72], [3.28, 0.655, 12.085], [0.358, 5.767, 6.135], [0.344, 3.407, 9.797], [0.789, 9.184, 10.438], [5.62, 6.753, 7.598], [9.351, 6.058, 8.661], [1.592, 5.858, 10.17], [8.844, 5.028, 9.819], [4.083, 9.208, 6.12], [4.028, 5.058, 10.42], [1.274, 5.94, 11.761], [9.804, 0.37, 7.354], [9.694, 7.382, 9.488], [4.896, 7.964, 5.396], [0.142, 5.61, 7.756], [4.504, 1.344, 8.119], [7.688, 8.663, 11.254], [2.607, 5.565, 12.588], [0.369, 1.413, 8.059], [4.37, 0.25, 5.696], [3.84, 4.625, 12.0], [9.456, 5.36, 5.4], [0.614, 7.331, 12.267], [3.315, 7.041, 8.701], [1.152, 8.87, 11.991], [4.227, 1.542, 17.255], [8.207, 6.273, 7.547], [3.06, 4.377, 6.455], [7.349, 2.369, 7.144], [9.222, 7.853, 16.502], [9.795, 5.207, 24.548], [6.298, 8.014, 24.603], [8.14, 0.293, 20.322], [1.049, 9.165, 24.172], [9.797, 10.457, 24.549], [8.046, 3.914, 24.177], [3.589, 2.998, 16.957], [1.047, 7.695, 22.782], [1.045, 5.171, 22.59], [2.796, 5.207, 24.544], [4.858, 1.242, 18.711], [6.344, 6.677, 20.838], [2.797, 1.332, 23.074], [8.933, 4.628, 18.556], [8.049, 9.164, 24.177], [6.294, 2.764, 24.604], [6.296, 1.328, 23.079], [1.046, 3.915, 24.172], [8.044, 2.444, 22.79], [6.364, 1.191, 20.986], [2.798, 6.581, 23.074], [1.096, 1.658, 20.179], [4.555, 10.42, 22.591], [2.015, 8.488, 16.73], [2.798, 8.017, 24.599], [4.552, 5.172, 22.592], [4.547, 3.915, 24.174], [4.522, 4.919, 19.592], [0.88, 1.617, 18.233], [0.836, 8.286, 20.528], [8.047, 7.694, 22.788], [8.375, 1.143, 15.513], [6.213, 3.726, 17.799], [8.046, 5.168, 22.594], [1.175, 10.214, 17.502], [7.229, 2.102, 17.021], [7.493, 5.336, 17.093], [4.549, 7.696, 22.786], [9.795, 1.329, 23.076], [9.762, 6.597, 20.9], [2.545, 7.006, 20.995], [7.949, 6.547, 15.563], [4.318, 8.877, 19.735], [8.046, 10.419, 22.594], [4.642, 0.165, 20.39], [6.296, 5.205, 24.551], [9.799, 1.288, 20.965], [9.847, 9.453, 17.474], [9.428, 9.096, 20.504], [1.045, 10.42, 22.59], [7.998, 7.658, 20.122], [9.8, 8.017, 24.6], [4.304, 6.885, 20.137], [4.55, 9.165, 24.174], [1.045, 2.444, 22.783], [0.07, 5.172, 19.538], [5.679, 6.118, 17.009], [0.127, 6.532, 16.165], [3.463, 6.774, 18.299], [6.298, 6.579, 23.078], [4.547, 2.446, 22.784], [9.796, 6.58, 23.075], [6.297, 10.455, 24.553], [2.798, 10.458, 24.542], [8.016, 1.427, 18.671], [2.795, 2.767, 24.598], [1.429, 9.893, 19.545], [4.29, 4.843, 17.624], [2.962, 1.217, 20.911], [9.797, 2.767, 24.601], [3.001, 5.668, 16.081], [0.811, 3.573, 20.296], [1.807, 6.616, 17.146], [6.665, 3.837, 20.452], [1.347, 4.883, 18.004], [3.962, 9.845, 14.221], [8.533, 0.718, 12.792], [9.646, 0.213, 14.459], [4.619, 8.626, 16.475], [5.524, 1.38, 16.206], [3.144, 0.404, 16.893], [2.62, 1.592, 14.452], [0.741, 7.158, 18.905], [8.148, 7.152, 18.18], [0.104, 3.316, 16.461], [6.918, 9.289, 19.863], [6.795, 2.725, 13.568], [8.412, 7.131, 12.916], [7.991, 3.684, 15.948], [9.016, 8.96, 14.784]]}, "structure_after_r2SCAN": {"cell_angstrom": [10.5, 10.5, 30.0], "elements": "Si Si Si O O O O O Si O O O O O O O O O Si O Si O O O Si O O O O O Si O Si O O Si Si O Si Si Si O O O Si O O O Si O O Si O Si Si O O O O O O O O Si O O O Si Si O Si Si Hf O O Hf Hf O Hf O O O O O O Hf O Hf O Hf Hf O O Hf Hf O O O O Hf O O Hf O O O O Hf Hf Hf O Hf O O O O O Hf O O O O O Hf O Hf Hf O Hf O O O Hf O Hf O O O O O Hf O O O O Ta Ba O O O Ta Ba O O Ba O O Ba O Ba Ba O O", "tags": "1010001100100101101101001010101101011000111101100110110100011001010110001221222122211212222212121222111211211122111121211121212211112222212111211111111111111111111", "positions_angstrom": [[3.841, 9.664, 12.614], [5.356, 6.507, 6.015], [5.651, 1.395, 9.266], [4.18, 5.397, 5.854], [1.628, 4.806, 5.782], [1.114, 8.47, 7.949], [4.917, 2.077, 10.554], [3.076, 3.152, 12.026], [8.049, 5.33, 6.227], [6.78, 2.412, 8.68], [0.094, 0.586, 15.542], [6.089, 2.103, 6.163], [2.906, 4.525, 8.078], [2.313, 1.752, 9.848], [0.042, 10.028, 6.15], [8.74, 3.013, 11.469], [5.156, 4.629, 12.809], [6.75, 5.894, 5.422], [2.925, 5.596, 9.31], [5.315, 9.484, 12.005], [1.043, 8.726, 6.357], [5.485, 8.025, 9.906], [2.514, 9.02, 5.798], [9.442, 9.755, 8.483], [0.726, 1.878, 9.57], [4.476, 9.098, 7.701], [2.691, 8.665, 12.051], [7.927, 3.803, 6.735], [0.402, 9.86, 13.047], [8.487, 1.21, 6.932], [9.705, 4.09, 10.727], [10.385, 1.146, 10.751], [0.017, 8.71, 9.107], [10.433, 4.913, 11.932], [3.513, 2.834, 6.141], [9.518, 1.64, 12.029], [6.307, 9.172, 10.736], [0.571, 7.324, 5.696], [4.574, 1.642, 6.514], [4.758, 7.742, 8.535], [3.378, 1.903, 11.046], [-0.238, 1.994, 13.408], [6.299, 0.015, 9.762], [3.308, 0.633, 12.022], [0.358, 5.767, 6.135], [0.3, 3.427, 9.754], [0.76, 9.199, 10.434], [5.62, 6.753, 7.598], [9.351, 6.058, 8.661], [1.55, 5.875, 10.153], [8.806, 5.042, 9.801], [4.083, 9.208, 6.12], [3.978, 5.05, 10.418], [1.205, 5.943, 11.744], [9.804, 0.37, 7.354], [9.69, 7.384, 9.472], [4.896, 7.964, 5.396], [0.142, 5.61, 7.756], [4.504, 1.344, 8.119], [7.681, 8.627, 11.234], [2.535, 5.571, 12.57], [0.369, 1.413, 8.059], [4.37, 0.25, 5.696], [3.802, 4.671, 12.013], [9.456, 5.36, 5.4], [0.519, 7.321, 12.246], [3.315, 7.041, 8.701], [1.065, 8.862, 12.0], [3.63, 1.503, 17.171], [8.207, 6.273, 7.547], [3.06, 4.377, 6.455], [7.349, 2.369, 7.144], [8.777, 7.73, 16.42], [8.985, 5.064, 24.345], [5.488, 7.871, 24.4], [7.356, 0.124, 20.11], [0.238, 9.022, 23.969], [8.987, 10.314, 24.346], [7.235, 3.772, 23.974], [3.04, 2.925, 16.646], [0.237, 7.553, 22.578], [0.235, 5.028, 22.387], [1.985, 5.065, 24.34], [4.034, 1.415, 18.72], [5.587, 6.599, 20.63], [1.987, 1.189, 22.87], [8.442, 4.463, 18.129], [7.238, 9.022, 23.973], [5.483, 2.622, 24.401], [5.486, 1.186, 22.876], [0.236, 3.773, 23.968], [7.234, 2.301, 22.587], [5.573, 0.971, 20.79], [1.987, 6.439, 22.87], [0.281, 1.592, 20.021], [3.745, 10.278, 22.388], [1.394, 8.444, 16.532], [1.987, 7.875, 24.396], [3.742, 5.029, 22.389], [3.737, 3.772, 23.971], [3.869, 4.848, 19.324], [0.222, 1.561, 18.068], [0.074, 8.171, 20.331], [7.237, 7.552, 22.584], [7.835, 0.986, 15.264], [5.666, 3.653, 17.515], [7.236, 5.025, 22.39], [0.566, 10.152, 17.388], [6.724, 2.032, 16.799], [6.938, 5.244, 16.768], [3.739, 7.553, 22.582], [8.984, 1.186, 22.873], [9.028, 6.444, 20.649], [1.759, 6.862, 20.753], [7.447, 6.6, 15.367], [3.627, 8.81, 19.619], [7.236, 10.276, 22.391], [3.774, 0.129, 20.24], [5.486, 5.063, 24.347], [8.982, 1.17, 20.759], [9.212, 9.449, 17.281], [8.673, 8.954, 20.364], [0.235, 10.278, 22.386], [7.273, 7.507, 19.904], [8.99, 7.874, 24.396], [3.569, 6.794, 19.956], [3.74, 9.022, 23.971], [0.234, 2.301, 22.579], [-0.576, 5.102, 19.268], [5.112, 6.026, 16.697], [-0.394, 6.339, 15.936], [2.933, 6.772, 18.05], [5.488, 6.436, 22.874], [3.737, 2.303, 22.581], [8.986, 6.437, 22.872], [5.487, 10.312, 24.349], [1.988, 10.315, 24.339], [7.289, 1.383, 18.531], [1.984, 2.625, 24.394], [0.719, 9.801, 19.416], [3.718, 4.788, 17.349], [2.123, 1.159, 20.764], [8.987, 2.624, 24.398], [2.405, 5.582, 15.842], [0.032, 3.502, 20.108], [1.266, 6.568, 16.928], [5.895, 3.626, 20.195], [0.903, 4.869, 17.913], [3.829, 9.789, 14.182], [8.366, 0.641, 12.565], [9.238, 0.11, 14.339], [4.196, 8.62, 16.497], [4.999, 1.192, 16.262], [2.576, 0.326, 16.823], [2.21, 1.357, 14.337], [0.002, 7.147, 18.609], [7.591, 6.957, 17.992], [-0.293, 3.335, 16.208], [6.303, 9.123, 19.351], [6.478, 2.537, 13.283], [8.191, 6.914, 12.86], [7.448, 3.604, 15.607], [8.79, 8.82, 14.61]]}, "run_times": ["melt and quench of 2 cells with the learned potential PET-MAD, 64 runs (163 atoms): 2,052 to 5,131 s each on 4 vCPUs (AMD EPYC, Intel Xeon).", "r²SCAN relaxation, 128 runs (163 atoms): 124 to 1,197 s each on 16 vCPUs (AMD EPYC, Intel Xeon).", "HSE06 single point, 4 runs (163 atoms): 412 to 1,347 s each on 16 vCPUs (AMD EPYC, Intel Xeon)."]}